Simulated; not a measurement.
{"formula": "CsRbVSe3", "space_group": "C2/m", "property": "electric field gradients and quadrupole couplings", "method": {"name": "r²SCAN+rVV10", "program": "dft", "known_error": "In our tests on 74 crystals, none a known magnet or with a U, 83 quadrupole couplings lay typically 10% from the measured ones, but small ones can be far off, and in four salts with nearly degenerate d orbitals Fe's Mössbauer splittings were mostly 1.6 to 3 times too large."}, "notes": ["The gradients are for atoms at rest. Vzz is the tensor's principal value of largest size. A coupling is the size of eQVzz/h, for the isotope's tabulated quadrupole moment Q (Stone, IAEA, INDC(NDS)-0833, 2021). A site's number counts its element's sites in the structure's order.", "The gradients are those of the magnetic state, whose order, uneven filling of the orbitals or slight distortion can give a site a gradient or an asymmetry that the structure's symmetry forbids. Where it makes a site's atoms differ, the largest is given. An NQR line leaves out the hyperfine field of that order, which would split it.", "The remaining notes are on the crystal's structure and ground state.", "Without a U, the gap in r²SCAN+rVV10 of a compound with moments on an open d shell can be several times too narrow.", "r²SCAN+rVV10 can choose the wrong magnetic order, or give one to a crystal that really has none."], "caution": "Some of these results are doubtful; see the notes after them.", "values": {"sites": {"Cs": {"Vzz_1e21_V_per_m2": 2.69, "asymmetry": 0.55, "isotope": "133Cs", "quadrupole_coupling_size_MHz": 0.223, "highest_NQR_line_MHz": 0.046}, "Rb": {"Vzz_1e21_V_per_m2": -2.1, "asymmetry": 0.82, "isotope": "87Rb", "quadrupole_coupling_size_MHz": 6.77, "highest_NQR_line_MHz": 3.74}, "V": {"Vzz_1e21_V_per_m2": 5.3, "asymmetry": 0.65, "Vzz_axis": "at 34° to its shortest bond (to Se)", "isotope": "51V", "quadrupole_coupling_size_MHz": 6.67, "highest_NQR_line_MHz": 1.36}, "Se1": {"Vzz_1e21_V_per_m2": 2.75, "asymmetry": 0.76}, "Se2": {"Vzz_1e21_V_per_m2": 4.53, "asymmetry": 0.76}, "Se3": {"Vzz_1e21_V_per_m2": -3.78, "asymmetry": 0.83}}}, "structure": {"cell": {"a": 13.909, "b": 7.296, "c": 10.139, "beta": 126.08}, "sites": [["Cs", "4i", 0.2065, 0, 0.8219], ["Rb", "4i", 0.4159, 0, 0.6446], ["V", "4i", 0.1096, 0, 0.1704], ["Se", "4g", 0, 0.2538, 0], ["Se", "4i", 0.1099, 0, 0.3943], ["Se", "4i", 0.2975, 0, 0.2379]], "relaxed_in": "r²SCAN+rVV10", "starting_structure": "a calculated one from the Open Quantum Materials Database"}, "ground_state": {"method": "r²SCAN+rVV10", "program": "dft", "energy_above_hull_meV_per_atom": 9, "magnetic_order": "antiferromagnetic"}, "notes_on_the_results": {"notes": ["By Löwdin's projections, V's d orbitals hold 3.76 electrons, and dxy + dx²−y² − (dxz + dyz)/2 − dz² is +0.42, with z along the axis of Vzz. These counts move charge from anions to cations, so they compare only between sites with like neighbours, and to about 0.03 electron. A positive imbalance makes Vzz more positive, but uneven p orbitals, which aren't counted, often outweigh it.", "Where the asymmetry is near 1, Vzz's sign and axis say little."]}, "run_times": {"this_property": ["r²SCAN+rVV10 single point with electric field gradients (24 atoms, 64 k-points, spin-polarised): 2.4 min on 16 vCPUs (AMD EPYC).", "r²SCAN+rVV10 single point (24 atoms, 64 k-points, spin-polarised): 3.0 min on 16 vCPUs (AMD EPYC).", "Together these used 87 vCPU-minutes."]}}